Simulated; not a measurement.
{"formula": "Y3GeSe2", "space_group": "Immm", "property": "relaxed structure and formation energy", "method": {"name": "r²SCAN", "program": "dft", "known_error": "On compounds other than oxides and halides in our tests, it missed measured formation enthalpies by 0.06 eV per atom and volumes by 1.6% on average. Its competing phases and elements may have used one too. Put on one zero, their energies agreed within 0.13 meV per atom in nine of ten, but about one magnetic run in fifty ended in another state."}, "notes": ["A learned potential took the relaxation's first steps, and DFT finished it. No distortion of lower symmetry was looked for, except any that an order of spins or orbitals brings, so the crystal may be unstable against one.", "The hull is built from a list of measured and predicted phases of these elements, in the same method. Most of those were relaxed by a learned potential and then loosely by DFT, which in a few left the potential's cell as it was.", "In our tests the cohesive energies of 22 transition metals missed by 0.4 eV per atom on average, and a compound carries its elements' errors in proportion.", "The states at the Fermi level are averaged over about 0.1 eV.", "A label such as Y1 counts that element's sites, in the structure's order.", "The formation energy is relative to hcp Y (ferromagnetic in r²SCAN, unlike the real metal; the moments lower that metal by about 40 meV per Y atom), diamond Ge and trigonal Se."], "caution": "Some of these results are doubtful; see the notes after them.", "values": {"formation_energy_eV_per_atom": -1.82, "energy_above_hull_meV_per_atom": 0, "cohesive_energy_eV_per_atom": 5.37, "band_gap_eV": 0.0, "states_at_fermi_level_per_eV_per_atom": 0.27, "unenhanced_sommerfeld_coefficient_mJ_per_K2_per_mol_of_atoms": 0.64, "density_g_per_cm3": 5.59, "volume_Å3_per_atom": 24.62, "magnetic_order": "none", "dimensions_of_bonding": 3, "is_polar": false, "nearest_neighbours_Å": {"Y–Ge": 2.84, "Y–Se": 2.9}, "neighbours": {"Y1": "2 Ge at 2.89 Å and 4 Se at 2.94 Å", "Y2": "2 Ge at 2.84 Å and 4 Se (2 at 2.90 and 2 at 2.97 Å)", "Ge": "6 Y (4 at 2.84 and 2 at 2.89 Å) [octahedron, angles 87 to 93°]", "Se": "6 Y (2 at 2.90, 2 at 2.94 and 2 at 2.97 Å) [SeY₆ octahedron]"}, "shortest_distances_of_other_pairs_Å": {"Y–Y": 3.91}, "lowest_mixture_of_other_formulas": [{"formula": "Y10Ge3Se7", "space_group": "C2/m", "share_of_atoms": 0.833, "formation_energy_eV_per_atom": -1.845, "structure_is_by_analogy": true}, {"formula": "Y2GeSe", "space_group": "I4_1/amd", "share_of_atoms": 0.167, "formation_energy_eV_per_atom": -1.643, "structure_is_by_analogy": true}], "energy_above_that_mixture_meV_per_atom": -8}, "structure": {"cell": {"a": 4.12, "b": 5.79, "c": 12.386}, "sites": [["Y", "2a", 0, 0, 0], ["Y", "4i", 0, 0, 0.3422], ["Ge", "2d", 0.5, 0, 0.5], ["Se", "4j", 0.5, 0, 0.169]], "relaxed_in": "r²SCAN", "before_relaxation": {"source": "a calculated one, made by putting other elements into a structure from the Materials Project or the Crystallography Open Database and relaxing it with the learned potential PET-OMat", "space_group": "Immm", "cell": {"a": 4.13, "b": 5.794, "c": 12.374}, "sites": [["Y", "2a", 0, 0, 0], ["Y", "4i", 0, 0, 0.3414], ["Ge", "2d", 0.5, 0, 0.5], ["Se", "4j", 0.5, 0, 0.1687]]}}, "notes_on_the_results": {"notes": ["Through its 4 Se, Y1 shares edges with 4 Y, and corners with 12 Y (Y–Se–Y 88 to 179°). Through its 4 Se, Y2 shares edges with 5 Y, and corners with 10 Y (Y–Se–Y 88 to 179°). That count leaves out Ge.", "Learned potentials relaxed some other structures of this formula and put them higher, and DFT didn't calculate them, so one may still be lower. The nearest is in space group P-3m1, and is estimated to lie about 50 meV per atom higher.", "The relaxed crystal is itself among the listed phases, one from OQMD.", "No lower state came from starting with parallel spins."]}, "run_times": {"relaxation_and_ground_state": ["The learned potential PET-MAD, first guess at the structure, which DFT may not use (6 atoms): 15 s on 4 vCPUs (Intel Xeon).", "r²SCAN single point, 5 runs (6 atoms): from 9 s (64 k-points, spin-polarised) to 18 s (576 k-points) on 4 vCPUs, summing to 64 s.", "r²SCAN relaxation (6 atoms, 243 k-points, 5 steps): 28 s on 4 vCPUs (Intel Xeon).", "r²SCAN single point with band energies (6 atoms, 320 k-points, bands at 249 k-points): 11 s on 16 vCPUs (AMD EPYC).", "Together these used 10 vCPU-minutes."]}}